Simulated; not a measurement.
{"material": "Sr₀.₅Pb₀.₅ZrO₃/PbSnO₃ on PbSnO₃(001)", "family": "junctions of perovskite oxides", "design": {"substrate": "PbSnO3", "face": "001", "first": "Sr0.5Pb0.5ZrO3", "second": "PbSnO3"}, "junction": "Sr₀.₅Pb₀.₅ZrO₃/PbSnO₃ on PbSnO₃(001)", "structure": "perovskite", "substrate": "PbSnO₃", "face": "(001)", "method": {"program": "dft", "version": "0.2.0 for most permittivities and relaxations of superlattices", "settings": "PAW at 520 eV. Each layer is relaxed in r²SCAN as a strained bulk crystal. Its band edges are those of a dielectric-dependent hybrid, which is PBE0 with its share of exact exchange set once to the inverse of the layer's electronic permittivity in r²SCAN. r²SCAN adds the shifts from a finer k-mesh and from spin–orbit coupling. The potentials at the atoms of an r²SCAN superlattice line up the two layers, whose middles are held while the interfaces relax, and the barriers are the mean of its two interfaces'."}, "check_against_measurements": {"summary": "The barrier for holes was compared with five measured junctions (Schafranek et al., 2011; Treske et al., 2015; Baniecki et al., 2017; Kim et al., 2019; Hoffmann et al., 2026), which are too few for a verdict. Two of the five are photoemission values that their authors think 0.3 and 0.4 eV too small, and two more junctions were left out since laboratories disagree. Its mean error was 0.58 eV in a value, more than the measured values' mean size of 0.34 eV, and 0.43 eV in a change between two junctions, which beats predicting no change (0.73 eV) only through one of the five. Two barriers calculated as 1.1 eV were measured as 0.16 and 0.30 eV, and one calculated as −0.54 eV as 0.15 eV. HSE06, which hadn't been chosen beforehand, did better on the same five, with 0.37 eV in a value and 0.16 eV in a change. The barrier for electrons did worse than predicting no change, with a mean error of 1.2 eV on six junctions, whose values were derived from valence offsets and gaps, or from tunnelling fits that their authors call underestimates (Kim et al., 2017 and 2019; Cho et al., 2021). Alloys and the gaps are unchecked.", "properties": {"barrier for holes": {"bar": "missed, with too few cases, an error in a change of 0.43 eV, against a bar of 0.35 and 0.73 for predicting no change, and an error in a value of 0.58 eV, against a bar of 0.17", "least_change_taken_as_resolved": "0.75 eV"}}, "failed": {"barrier for electrons": "an error in a change of 0.83 eV, against a bar of 0.13 and 0.27 for predicting no change"}}, "warnings": "An alloy is one small ordered cell, the interfaces are undoped, and the atoms don't vibrate. Whether a layer could be grown, or would relax its strain, separate or take another structure, is untested. Each bulk layer keeps a centre of inversion, so a ferroelectric is calculated unpolarised. The superlattice's free planes can polarise. In five junctions with a titanate, barring their moves in the plane changed the r²SCAN line-up by up to 0.05 eV. Relaxed in the DFT code's r²SCAN, eleven alloys' lattice constants lay from 0.1% below to 0.8% above the interpolated ones, so an alloy's strains can be out by that much. Two B cations in equal amounts are in rock-salt order, whose gap may be far from a random alloy's. The layers share an AO plane at one interface and a BO₂ plane at the other, and the barriers are the mean of the two. Those planes leave no charge even where the cations' valences differ, so any electron gas is left out.", "definitions": "The barrier for electrons is the second layer's conduction edge less the first's, and that for holes is the first's valence edge less the second's. Of the four methods, the last is the result, and the only one that the check against measurements speaks of. The substrate only sets the lattice in the plane. Strain is positive under tension, against a lattice that in an alloy is interpolated linearly between calculated ones.", "barriers_from_the_first_layer_into_the_second_eV": {"r²SCAN": {"electrons": -1.42, "holes": 0.292}, "HSE06": {"electrons": -1.577, "holes": 0.398}, "dielectric-dependent hybrid": {"electrons": -1.637, "holes": 0.28}, "that hybrid with spin–orbit coupling": {"electrons": -1.512, "holes": 0.301}}, "calculated_alignment": "staggered (type II)", "layers": [{"material": "Sr₀.₅Pb₀.₅ZrO₃", "is_an_ordered_model_of_an_alloy": true, "strains_along_the_cell_vectors_in_the_plane_percent": [-1.2, -1.2], "principal_strains_in_the_plane_percent": [-1.2, -1.2], "strain_along_the_growth_percent": 1.01, "mean_bonds_A": {"Zr–O": 2.096}, "mean_B_O_B_angles_degrees": {"in the plane": 154.9, "across the plane": 158.8}, "electronic_permittivity_r2scan": 5.04, "share_of_exact_exchange": 0.199, "orbitals_of_the_edges_r2scan": {"valence": {"O 2p": 0.757, "Pb 6s": 0.235}, "conduction": {"O 2s": 0.006, "O 2p": 0.016, "Zr 4d": 0.933, "Pb 6p": 0.044}}, "gap_eV": {"r²SCAN": 3.319, "HSE06": 4.057, "dielectric-dependent hybrid": 4.378, "that hybrid with spin–orbit coupling": 4.213}, "structure_before_relaxing_A": {"symbols": ["O", "O", "O", "O", "O", "O", "O", "O", "O", "O", "O", "O", "Zr", "Zr", "Zr", "Zr", "Sr", "Pb", "Sr", "Pb"], "cell": [[5.759, 0.0, 0.0], [0.0, 5.759, 0.0], [0.0, 0.0, 8.30297]], "positions": [[1.295775, 1.583725, -0.207586], [4.175275, 1.295775, 0.207586], [1.583725, 4.463225, -0.207586], [4.463225, 4.175275, 0.207586], [0.287934, 0.0, 2.075743], [2.591566, 2.8795, 2.075743], [1.295775, 1.583725, 4.359071], [4.175275, 1.295775, 3.9439], [1.583725, 4.463225, 4.359071], [4.463225, 4.175275, 3.9439], [-0.287934, 0.0, 6.227228], [3.167434, 2.8795, 6.227228], [0.0, 0.0, 0.0], [2.8795, 2.8795, 0.0], [0.0, 0.0, 4.151485], [2.8795, 2.8795, 4.151485], [2.8795, 0.0, 2.075743], [0.0, 2.8795, 2.075743], [2.8795, 0.0, 6.227228], [0.0, 2.8795, 6.227228]]}, "structure_after_relaxing_A": {"symbols": ["O", "O", "O", "O", "O", "O", "O", "O", "O", "O", "O", "O", "Zr", "Zr", "Zr", "Zr", "Sr", "Pb", "Sr", "Pb"], "cell": [[5.759, 0.0, 0.0], [0.0, 5.759, 0.0], [0.0, 0.0, 8.325985]], "positions": [[1.219706, 1.661471, 7.988826], [4.051767, 1.175196, 0.239207], [1.707233, 4.583804, 8.086777], [4.539294, 4.097529, 0.337159], [0.379207, 0.089945, 2.081496], [2.493596, 2.930205, 2.081496], [1.219706, 1.661471, 4.500151], [4.051767, 1.175196, 3.923785], [1.707233, 4.583804, 4.4022], [4.539294, 4.097529, 3.825834], [5.379793, -0.089945, 6.244488], [3.265404, 2.828795, 6.244488], [0.0, 0.0, 0.0], [2.8795, 2.8795, 0.0], [0.0, 0.0, 4.162992], [2.8795, 2.8795, 4.162992], [2.907687, -0.153689, 2.081496], [-0.011038, 2.776217, 2.081496], [2.851313, 0.153689, 6.244488], [0.011038, 2.982783, 6.244488]]}}, {"material": "PbSnO₃", "is_an_ordered_model_of_an_alloy": false, "strains_along_the_cell_vectors_in_the_plane_percent": [0.0, 0.0], "principal_strains_in_the_plane_percent": [0.0, 0.0], "strain_along_the_growth_percent": -0.24, "mean_bonds_A": {"Sn–O": 2.066}, "mean_B_O_B_angles_degrees": {"in the plane": 160.4, "across the plane": 159.3}, "electronic_permittivity_r2scan": 5.58, "share_of_exact_exchange": 0.179, "orbitals_of_the_edges_r2scan": {"valence": {"O 2p": 0.794, "Pb 6s": 0.194, "Pb 6p": 0.005}, "conduction": {"O 2s": 0.125, "O 2p": 0.263, "Sn 5s": 0.56, "Pb 6s": 0.045, "Pb 6p": 0.006}}, "gap_eV": {"r²SCAN": 2.191, "HSE06": 2.878, "dielectric-dependent hybrid": 3.022, "that hybrid with spin–orbit coupling": 3.003}, "structure_before_relaxing_A": {"symbols": ["O", "O", "O", "O", "O", "O", "O", "O", "O", "O", "O", "O", "Sn", "Sn", "Sn", "Sn", "Pb", "Pb", "Pb", "Pb"], "cell": [[5.759, 0.0, 0.0], [0.0, 5.759, 0.0], [0.0, 0.0, 8.144]], "positions": [[1.295775, 1.583725, -0.203611], [4.175275, 1.295775, 0.203611], [1.583725, 4.463225, -0.203611], [4.463225, 4.175275, 0.203611], [0.287934, 0.0, 2.036], [2.591566, 2.8795, 2.036], [1.295775, 1.583725, 4.275611], [4.175275, 1.295775, 3.868389], [1.583725, 4.463225, 4.275611], [4.463225, 4.175275, 3.868389], [-0.287934, 0.0, 6.108], [3.167434, 2.8795, 6.108], [0.0, 0.0, 0.0], [2.8795, 2.8795, 0.0], [0.0, 0.0, 4.072], [2.8795, 2.8795, 4.072], [2.8795, 0.0, 2.036], [0.0, 2.8795, 2.036], [2.8795, 0.0, 6.108], [0.0, 2.8795, 6.108]]}, "structure_after_relaxing_A": {"symbols": ["O", "O", "O", "O", "O", "O", "O", "O", "O", "O", "O", "O", "Sn", "Sn", "Sn", "Sn", "Pb", "Pb", "Pb", "Pb"], "cell": [[5.759, 0.0, 0.0], [0.0, 5.759, 0.0], [0.0, 0.0, 8.124748]], "positions": [[1.300225, 1.57681, 7.831419], [4.179725, 1.30269, 0.293329], [1.579275, 4.45631, 7.831419], [4.458775, 4.18219, 0.293329], [0.369822, 0.029134, 2.031187], [2.509678, 2.908634, 2.031187], [1.300225, 1.57681, 4.355703], [4.179725, 1.30269, 3.769045], [1.579275, 4.45631, 4.355703], [4.458775, 4.18219, 3.769045], [5.389178, -0.029134, 6.093561], [3.249322, 2.850366, 6.093561], [0.0, -0.0, 0.0], [2.8795, 2.8795, 0.0], [0.0, -0.0, 4.062374], [2.8795, 2.8795, 4.062374], [2.92934, -0.06949, 2.031187], [-0.04984, 2.81001, 2.031187], [2.82966, 0.06949, 6.093561], [0.04984, 2.94899, 6.093561]]}}], "superlattice": {"thicknesses_A": {"PbSnO₃": 22.3, "Sr₀.₅Pb₀.₅ZrO₃": 27.1}, "atoms_held": [1, 3, 6, 8, 11, 14, 17, 20, 23, 26, 29, 31, 34, 36, 39, 42, 45, 48, 51, 53, 56, 59, 63, 66, 70, 73, 76, 79, 82, 85, 89, 92, 95, 98, 102, 105, 108, 111, 115, 118], "structure_before_relaxing_A": {"symbols": ["O", "O", "O", "O", "O", "O", "O", "O", "O", "O", "O", "O", "O", "O", "O", "O", "O", "O", "O", "O", "O", "O", "O", "O", "O", "O", "O", "O", "O", "O", "O", "O", "O", "Sn", "Sn", "Sn", "Sn", "Sn", "Sn", "Sn", "Sn", "Sn", "Sn", "Sn", "Pb", "Pb", "Pb", "Pb", "Pb", "Pb", "Pb", "Pb", "Pb", "Pb", "Pb", "O", "O", "O", "O", "O", "O", "O", "O", "O", "O", "O", "O", "O", "O", "O", "O", "O", "O", "O", "O", "O", "O", "O", "O", "O", "O", "O", "O", "O", "O", "O", "O", "O", "O", "O", "O", "O", "O", "O", "Zr", "Zr", "Zr", "Zr", "Zr", "Zr", "Zr", "Zr", "Zr", "Zr", "Zr", "Zr", "Zr", "Sr", "Sr", "Sr", "Pb", "Pb", "Pb", "Sr", "Sr", "Sr", "Sr", "Pb", "Pb", "Pb"], "cell": [[5.759, 0.0, 0.0], [0.0, 5.759, 0.0], [0.0, 0.0, 49.402508]], "positions": [[1.300225, 1.57681, 49.109179], [1.300225, 1.57681, 7.831419], [1.300225, 1.57681, 15.956167], [4.179725, 1.30269, 8.418077], [4.179725, 1.30269, 16.542825], [1.579275, 4.45631, 49.109179], [1.579275, 4.45631, 7.831419], [1.579275, 4.45631, 15.956167], [4.458775, 4.18219, 8.418077], [4.458775, 4.18219, 16.542825], [0.369822, 0.029134, 2.031187], [0.369822, 0.029134, 10.155935], [0.369822, 0.029134, 18.280683], [2.509678, 2.908634, 2.031187], [2.509678, 2.908634, 10.155935], [2.509678, 2.908634, 18.280683], [1.300225, 1.57681, 4.355703], [1.300225, 1.57681, 12.480451], [1.300225, 1.57681, 20.605199], [4.179725, 1.30269, 3.769045], [4.179725, 1.30269, 11.893793], [4.179725, 1.30269, 20.018541], [1.579275, 4.45631, 4.355703], [1.579275, 4.45631, 12.480451], [1.579275, 4.45631, 20.605199], [4.458775, 4.18219, 3.769045], [4.458775, 4.18219, 11.893793], [4.458775, 4.18219, 20.018541], [5.389178, 5.729866, 6.093561], [5.389178, 5.729866, 14.218309], [3.249322, 2.850366, 6.093561], [3.249322, 2.850366, 14.218309], [3.249322, 2.850366, 22.343057], [0.0, 0.0, 0.0], [0.0, 0.0, 8.124748], [0.0, 0.0, 16.249496], [2.8795, 2.8795, 8.124748], [2.8795, 2.8795, 16.249496], [0.0, 0.0, 4.062374], [0.0, 0.0, 12.187122], [0.0, 0.0, 20.31187], [2.8795, 2.8795, 4.062374], [2.8795, 2.8795, 12.187122], [2.8795, 2.8795, 20.31187], [2.92934, 5.68951, 2.031187], [2.92934, 5.68951, 10.155935], [2.92934, 5.68951, 18.280683], [5.70916, 2.81001, 2.031187], [5.70916, 2.81001, 10.155935], [5.70916, 2.81001, 18.280683], [2.82966, 0.06949, 6.093561], [2.82966, 0.06949, 14.218309], [0.04984, 2.94899, 6.093561], [0.04984, 2.94899, 14.218309], [0.04984, 2.94899, 22.343057], [1.219706, 1.661471, 24.087395], [1.219706, 1.661471, 32.41338], [1.219706, 1.661471, 40.739365], [4.051767, 1.175196, 24.663761], [4.051767, 1.175196, 32.989746], [4.051767, 1.175196, 41.315731], [4.051767, 1.175196, 0.239207], [1.707233, 4.583804, 24.185346], [1.707233, 4.583804, 32.511331], [1.707233, 4.583804, 40.837316], [4.539294, 4.097529, 24.761713], [4.539294, 4.097529, 33.087698], [4.539294, 4.097529, 41.413683], [4.539294, 4.097529, 0.337159], [0.379207, 0.089945, 26.50605], [0.379207, 0.089945, 34.832035], [0.379207, 0.089945, 43.15802], [2.493596, 2.930205, 26.50605], [2.493596, 2.930205, 34.832035], [2.493596, 2.930205, 43.15802], [1.219706, 1.661471, 28.924705], [1.219706, 1.661471, 37.25069], [1.219706, 1.661471, 45.576675], [4.051767, 1.175196, 28.348339], [4.051767, 1.175196, 36.674324], [4.051767, 1.175196, 45.000309], [1.707233, 4.583804, 28.826754], [1.707233, 4.583804, 37.152739], [1.707233, 4.583804, 45.478724], [4.539294, 4.097529, 28.250388], [4.539294, 4.097529, 36.576373], [4.539294, 4.097529, 44.902358], [5.379793, 5.669055, 22.343057], [5.379793, 5.669055, 30.669042], [5.379793, 5.669055, 38.995027], [5.379793, 5.669055, 47.321012], [3.265404, 2.828795, 30.669042], [3.265404, 2.828795, 38.995027], [3.265404, 2.828795, 47.321012], [0.0, 0.0, 24.424554], [0.0, 0.0, 32.750539], [0.0, 0.0, 41.076524], [2.8795, 2.8795, 24.424554], [2.8795, 2.8795, 32.750539], [2.8795, 2.8795, 41.076524], [2.8795, 2.8795, 0.0], [0.0, 0.0, 28.587546], [0.0, 0.0, 36.913531], [0.0, 0.0, 45.239516], [2.8795, 2.8795, 28.587546], [2.8795, 2.8795, 36.913531], [2.8795, 2.8795, 45.239516], [2.907687, 5.605311, 26.50605], [2.907687, 5.605311, 34.832035], [2.907687, 5.605311, 43.15802], [5.747962, 2.776217, 26.50605], [5.747962, 2.776217, 34.832035], [5.747962, 2.776217, 43.15802], [2.851313, 0.153689, 22.343057], [2.851313, 0.153689, 30.669042], [2.851313, 0.153689, 38.995027], [2.851313, 0.153689, 47.321012], [0.011038, 2.982783, 30.669042], [0.011038, 2.982783, 38.995027], [0.011038, 2.982783, 47.321012]]}, "structure_after_relaxing_A": {"symbols": ["O", "O", "O", "O", "O", "O", "O", "O", "O", "O", "O", "O", "O", "O", "O", "O", "O", "O", "O", "O", "O", "O", "O", "O", "O", "O", "O", "O", "O", "O", "O", "O", "O", "Sn", "Sn", "Sn", "Sn", "Sn", "Sn", "Sn", "Sn", "Sn", "Sn", "Sn", "Pb", "Pb", "Pb", "Pb", "Pb", "Pb", "Pb", "Pb", "Pb", "Pb", "Pb", "O", "O", "O", "O", "O", "O", "O", "O", "O", "O", "O", "O", "O", "O", "O", "O", "O", "O", "O", "O", "O", "O", "O", "O", "O", "O", "O", "O", "O", "O", "O", "O", "O", "O", "O", "O", "O", "O", "O", "Zr", "Zr", "Zr", "Zr", "Zr", "Zr", "Zr", "Zr", "Zr", "Zr", "Zr", "Zr", "Zr", "Sr", "Sr", "Sr", "Pb", "Pb", "Pb", "Sr", "Sr", "Sr", "Sr", "Pb", "Pb", "Pb"], "cell": [[5.759, 0.0, 0.0], [0.0, 5.759, 0.0], [0.0, 0.0, 49.402508]], "positions": [[1.277059, 1.576078, 49.065834], [1.300225, 1.57681, 7.831419], [1.294721, 1.581406, 15.958306], [4.179725, 1.30269, 8.418077], [4.175356, 1.295819, 16.541172], [1.618539, 4.513677, 49.099941], [1.579275, 4.45631, 7.831419], [1.58471, 4.459229, 15.963118], [4.458775, 4.18219, 8.418077], [4.474041, 4.167412, 16.539796], [0.371155, 0.051475, 2.021328], [0.369822, 0.029134, 10.155935], [0.365738, 0.047543, 18.286698], [2.555826, 2.841235, 2.04912], [2.509678, 2.908634, 10.155935], [2.507589, 2.878191, 18.282508], [1.286126, 1.591051, 4.35717], [1.300225, 1.57681, 12.480451], [1.290582, 1.581673, 20.639147], [4.167843, 1.285175, 3.775178], [4.179725, 1.30269, 11.893793], [4.131897, 1.252728, 20.070586], [1.602191, 4.479078, 4.339044], [1.579275, 4.45631, 12.480451], [1.612978, 4.485318, 20.612483], [4.498492, 4.149444, 3.773932], [4.458775, 4.18219, 11.893793], [4.480904, 4.153488, 20.020662], [5.390349, 5.722389, 6.091632], [5.389178, 5.729866, 14.218309], [3.249505, 2.85488, 6.094826], [3.249322, 2.850366, 14.218309], [3.224882, 2.830139, 22.338756], [0.001278, -0.003346, -0.042661], [0.0, 0.0, 8.124748], [-0.000484, -0.002642, 16.251186], [2.8795, 2.8795, 8.124748], [2.881323, 2.879353, 16.250117], [0.003158, 0.000135, 4.056844], [0.0, 0.0, 12.187122], [0.002479, -0.00927, 20.321221], [2.881049, 2.886295, 4.06981], [2.8795, 2.8795, 12.187122], [2.876559, 2.887648, 20.313342], [2.909552, 5.762364, 2.016775], [2.92934, 5.68951, 10.155935], [2.92363, 5.705025, 18.298802], [5.711153, 2.813806, 2.041725], [5.70916, 2.81001, 10.155935], [5.714823, 2.797093, 18.272297], [2.830183, 0.07409, 6.096217], [2.82966, 0.06949, 14.218309], [0.045486, 2.954801, 6.093905], [0.04984, 2.94899, 14.218309], [0.044687, 2.958958, 22.322473], [1.212261, 1.672668, 24.120453], [1.219706, 1.661471, 32.41338], [1.219634, 1.660861, 40.739485], [4.047903, 1.173279, 24.652586], [4.051767, 1.175196, 32.989746], [4.050089, 1.175037, 41.313346], [4.13785, 1.228716, 0.187314], [1.710497, 4.590432, 24.198286], [1.707233, 4.583804, 32.511331], [1.705436, 4.58442, 40.836229], [4.539045, 4.101279, 24.749383], [4.539294, 4.097529, 33.087698], [4.537722, 4.09868, 41.410603], [4.526455, 4.13639, 0.228971], [0.371381, 0.090668, 26.50212], [0.379207, 0.089945, 34.832035], [0.371719, 0.086499, 43.159779], [2.500455, 2.932393, 26.501739], [2.493596, 2.930205, 34.832035], [2.49513, 2.934236, 43.153268], [1.219757, 1.662862, 28.918995], [1.219706, 1.661471, 37.25069], [1.211489, 1.668819, 45.55456], [4.04981, 1.174824, 28.349798], [4.051767, 1.175196, 36.674324], [4.043366, 1.167631, 45.004487], [1.706874, 4.58533, 28.821684], [1.707233, 4.583804, 37.152739], [1.711964, 4.590088, 45.466755], [4.540063, 4.098621, 28.251946], [4.539294, 4.097529, 36.576373], [4.545927, 4.089884, 44.915948], [5.398384, 5.704562, 22.341492], [5.381368, 5.670414, 30.668125], [5.379793, 5.669055, 38.995027], [5.388554, 5.670618, 47.318222], [3.264077, 2.830571, 30.667796], [3.265404, 2.828795, 38.995027], [3.242033, 2.82898, 47.310312], [0.004644, 0.001178, 24.427057], [0.0, 0.0, 32.750539], [-0.001765, 0.001025, 41.075261], [2.883145, 2.881127, 24.42332], [2.8795, 2.8795, 32.750539], [2.879713, 2.880377, 41.073827], [2.869675, 2.90045, -0.027481], [-0.002035, 0.001563, 28.587692], [0.0, 0.0, 36.913531], [0.001674, 0.002754, 45.238094], [2.881667, 2.881851, 28.586041], [2.8795, 2.8795, 36.913531], [2.874874, 2.878228, 45.231408], [2.906745, 5.609598, 26.502875], [2.907687, 5.605311, 34.832035], [2.90507, 5.606062, 43.155595], [5.756721, 2.779986, 26.495698], [5.747962, 2.776217, 34.832035], [5.749458, 2.780718, 43.162035], [2.857068, 0.14168, 22.349106], [2.850268, 0.153954, 30.667253], [2.851313, 0.153689, 38.995027], [2.848409, 0.151504, 47.31033], [0.011319, 2.981708, 30.666185], [0.011038, 2.982783, 38.995027], [-0.002236, 2.989829, 47.335486]]}}, "run_times": ["r²SCAN relaxation of a strained layer in the DFT code, 4 runs (20 atoms): 54 to 64 s each on 16 vCPUs (AMD EPYC, Intel Xeon).", "r²SCAN bands and permittivity of a strained layer in the DFT code, 2 runs (20 atoms): 135 to 277 s each on 16 vCPUs (AMD EPYC, Intel Xeon).", "r²SCAN, HSE06, dielectric-dependent hybrid and spin–orbit levels of a strained layer in the DFT code, 2 runs (20 atoms): 150 to 162 s each on 16 vCPUs (AMD EPYC).", "r²SCAN relaxation of the superlattice (120 atoms): 209 s on 16 vCPUs (AMD EPYC)."]}